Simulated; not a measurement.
{"series": "Crystals of Ba with 2 ligands bound by 3 C and 2 N", "what_changes": "the ligands, or the crystal's form", "about": "These values are gathered from the members' own records, and the series may have further members that aren't given here. A pair of members is compared in the methods that have both. The methods disagree on it if two put it in opposite orders, each by more than any stated margin, and it's otherwise too close to tell if one is within that margin. Signs are counted likewise. A percentage is null where the mean size is within the margin. Agreement between methods doesn't show that they're right.", "quantities": [{"quantity": "the static energy of sublimation, in kJ/mol", "methods_and_checks": ["Plane-wave PAW DFT in VASP 6.6.1, at 520 eV, without spin–orbit coupling. rev-vdW-DF2 relaxed the crystal, with its cell and in its starting symmetry unless a mode at Γ proved clearly unstable, and the free molecule. r²SCAN-D4, r²SCAN+rVV10 and, in all but the dearest crystals, PBE0-D4 are single points on those structures. The compound is taken to stay this crystal and to evaporate whole: melting, other crystal forms, the loss of a ligand and decomposition weren't calculated, so a value doesn't show that it can be sublimed. In a check against measurements, rev-vdW-DF2 met our marks for enthalpies and temperatures, but missed our mark for changes between like compounds. They're mostly halides, carbonyls, cyclopentadienyls and β-diketonates, with no amide or alkoxide. Some vibrations, single points and gases' shapes were redone after its first scores. On 69 measured crystals the enthalpy's mean error was 13% in rev-vdW-DF2, 13% in r²SCAN-D4, 19% in r²SCAN+rVV10 and 11% in PBE0-D4, with biases of +8%, +3%, +17% and +3%. Part of that is the measurements', as two of one compound differ by 13% on average, in the 39 that have several. In rev-vdW-DF2 the change between 92 like pairs was off by 14 kJ/mol (81% of its mean size), with the right sign in 40 of the 53 changes of 10 kJ/mol or more. On 29, the kelvins at which a measured pressure is reached were off by 8%, 12%, 8% and 12%, in that order of methods, and the pressures by a mean 1.0, 1.6, 1.0 and 1.7 powers of ten. For the 16 metal-organics, hypothetical packings included, log10 of the calculated pressure over the measured one averaged +1.2, +1.9, +0.1 and +2.4, and 9 M(acac)3's entropies of sublimation were 12 to 20% too high, which r²SCAN+rVV10's high enthalpies offset. Hypothetical packings were off by 24% in 25 enthalpies and 15% in 6 temperatures, in rev-vdW-DF2. The worst temperature, ZrBr4's, was off by -44%."], "members": [{"member": "Ba(C11H21N2)2 (C11H21N2 is CC(=CC(C)=NC(C)C)[N-]C(C)C) in C2/c, hypothetical, packed as its analogue in COD 4062718", "note": "Free Ba(C11H21N2)2 has 1 mode under 15 cm⁻¹ in size. Unless it's only a group's turning, such a mode swings too far in the harmonic model, and each may overstate the pressure two to four times.", "rev-vdW-DF2": 150.6, "r²SCAN-D4": 132.2, "r²SCAN+rVV10": 154.1, "PBE0-D4": 124.2}, {"member": "Ba(C13H25N2)2 (C13H25N2 is CC(=CC(C)=NC(C)(C)C)[N-]C(C)(C)C) in P2_1/c, COD 4062717", "rev-vdW-DF2": 154.8, "r²SCAN-D4": 134.4, "r²SCAN+rVV10": 158.9, "PBE0-D4": 126.8}], "agreement": {"margin": 2.0, "all methods": {"on_each_member's_sign": {"agree": 2, "disagree": 0}, "on_each_pair's_order": {"agree": 1, "disagree": 0}}, "r²SCAN-D4 against rev-vdW-DF2": {"on_each_member's_sign": {"agree": 2, "disagree": 0}, "on_each_pair's_order": {"agree": 1, "disagree": 0}, "mean_difference": -19.4, "mean_absolute_difference_as_percent_of_the_mean_size": 12.7, "mean_absolute_difference_in_changes_between_members_as_percent_of_their_mean_size": 47.6}, "r²SCAN+rVV10 against rev-vdW-DF2": {"on_each_member's_sign": {"agree": 2, "disagree": 0}, "on_each_pair's_order": {"agree": 1, "disagree": 0}, "mean_difference": 3.8, "mean_absolute_difference_as_percent_of_the_mean_size": 2.5, "mean_absolute_difference_in_changes_between_members_as_percent_of_their_mean_size": 14.3}, "PBE0-D4 against rev-vdW-DF2": {"on_each_member's_sign": {"agree": 2, "disagree": 0}, "on_each_pair's_order": {"agree": 1, "disagree": 0}, "mean_difference": -27.2, "mean_absolute_difference_as_percent_of_the_mean_size": 17.8, "mean_absolute_difference_in_changes_between_members_as_percent_of_their_mean_size": 38.1}}}]}